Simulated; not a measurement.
{"formula": "Ba3LaRu2O9", "space_group": "P6_3/mmc", "property": "surface energy and band edges", "of": {"face": "(1 0 -1 1)", "termination": "half a plane of La, with BaO at 0.25 Å beneath it as cut"}, "method": {"name": "r²SCAN on a slab", "program": "dft"}, "notes": ["The cut leaves half of one plane on each side, and a face that ends in a whole plane can have very different values.", "The cut breaks 21.0 Ba–O (2.77 to 2.99 Å), 3.1 La–O (2.34 Å) and 2.1 Ru–O (1.92 Å) bonds per nm², besides 2.1 Ba–O (3.54 Å) contacts, for the two new faces together.", "The slab is bare and stoichiometric. A learned potential (PET-OMat) chose its cut and starting positions, from which r²SCAN relaxed it, with its middle held.", "The remaining notes are on the crystal's structure and ground state.", "r²SCAN can choose the wrong magnetic order, or give one to a crystal that really has none."], "caution": "Some of these results are doubtful; see the notes after them.", "structure": {"cell": {"a": 5.959, "c": 15.134}, "sites": [["Ba", "2b", 0, 0, 0.25], ["Ba", "4f", "1/3", "2/3", 0.1121], ["La", "2a", 0, 0, 0], ["Ru", "4f", "1/3", "2/3", 0.6654], ["O", "6h", 0.5102, 0.0204, 0.25], ["O", "12k", 0.1777, 0.3554, 0.5965]], "relaxed_in": "r²SCAN", "starting_structure": "a calculated one from the Materials Project", "slab": {"atoms": 300, "thickness_A": 24.4, "surface_cell": {"a": 11.92, "b": 16.27, "gamma": 79.4}}}, "values": {"surface_energy_J_per_m2": null, "ionisation_energy_eV": null, "electron_affinity_eV": null}, "ground_state": {"method": "r²SCAN", "program": "dft", "energy_above_hull_meV_per_atom": 0, "magnetic_order": "antiferromagnetic"}, "notes_on_the_results": {"notes": ["More than 3.5 Å below the face, neighbouring atoms move 0.5 Å against each other as the slab relaxes, so it may no longer be a piece of this crystal. So its figures are unreliable, and none is given as a value.", "The remaining notes are on the crystal's structure and ground state.", "Without a U, the gap in r²SCAN of a compound with moments on an open d shell can be several times too narrow.", "The ground state leaves out spin–orbit coupling, which is strong on Ru, and can change or remove the moments, and with them the order and any gap."], "on_the_method": {"known_error": "None applies, since it gives no value."}}, "run_times": {"this_property": ["The learned potential PET-OMat, first guess at the structure, which DFT may not use (60 atoms): 13 s on 4 vCPUs (AMD EPYC).", "The learned potential PET-OMat, screening and relaxations of candidate slabs, 4 runs: from 1.8 min (at most 96 atoms, 1 face) to 15 min (at most 200 atoms, 6 faces) on 16 vCPUs (AMD EPYC), summing to 21 min.", "r²SCAN single point, 4 runs (spin-polarised, cell with vacuum): from 7.9 min (120 atoms, 60 k-points) to 20 min (300 atoms, 6 k-points) on 32 vCPUs, summing to 53 min.", "r²SCAN single point, 15 runs (spin-polarised): from 28 s (60 atoms, 40 k-points) to 8.3 min (180 atoms, 6 k-points, cell with vacuum) on 16 vCPUs (AMD EPYC), summing to 37 min.", "r²SCAN single point, out of memory, 2 runs (300 atoms, 20 k-points, spin-polarised, cell with vacuum): 13 to 19 s each on 16 vCPUs (AMD EPYC).", "r²SCAN relaxation in a fixed cell, 7 runs (spin-polarised, cell with vacuum): from 1.9 min (60 atoms, 8 k-points, 7 steps) to 16 min (180 atoms, 4 k-points, 12 steps) on 16 vCPUs (AMD EPYC), summing to 42 min.", "r²SCAN relaxation in a fixed cell (300 atoms, 4 k-points, spin-polarised, cell with vacuum, 14 steps): 28 min on 32 vCPUs (Intel Xeon).", "r²SCAN single point with band energies (300 atoms, 6 k-points, bands at 14 k-points, spin-polarised, cell with vacuum): 23 min on 32 vCPUs (AMD EPYC).", "r²SCAN single point with band energies, 5 runs (spin-polarised): from 19 s (60 atoms, 8 k-points, bands at 1 k-point) to 9.3 min (120 atoms, 10 k-points, bands at 18 k-points, cell with vacuum) on 16 vCPUs (AMD EPYC), summing to 25 min.", "HSE06 single point with band energies (60 atoms, 6 k-points, bands at 3 k-points, spin-polarised): 3.9 min on 32 vCPUs (Intel Xeon).", "HSE06 single point, 3 runs (60 atoms, 6 k-points, spin-polarised, cell with vacuum): 5.8 to 8.7 min each on 16 vCPUs (AMD EPYC), summing to 22 min.", "Together these used 97 vCPU-hours.", "These runs were for 7 cuts of its faces together."]}}